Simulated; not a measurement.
{"formula": "TlCaAsI6", "space_group": "P312", "property": "orbital make-up of the electronic states", "method": {"name": "r²SCAN+rVV10, with Löwdin's projections of the states", "program": "our DFT code", "known_error": "In our tests on 61 crystals, our DFT code and VASP agreed within 0.05 eV on a centre and 1 point on a share nine times in ten, but another choice of orbitals often changes a share by 10 to 60% of itself, and typically moves a centre by 0.1 eV, or by 0.3 for an early metal's d and 0.7 for a metal's p."}, "notes": ["Our DFT code projects the states on free atoms' orbitals, made orthogonal by Löwdin's method, and our own script averages over energy, so counts and shares are approximate.", "A shell's centre is the mean energy of the middle 80% of its filled states, over all its element's atoms, and its marks are the means around their 10% and 90% points. Its count includes its share of the bonds, so a formally empty shell has one too.", "Energies are from the valence-band top, and states are counted down to −17 eV. A shell may have gaps between its marks, so its centre is a mean and needn't be a level. Weight in a distant band can pull a mark far out, and the centre too.", "The shares of the highest filled and the lowest empty state are means over any states that are degenerate with them. Those within 0.3 eV can differ, since a flatter band nearby can outweigh that state.", "The rest of the states lies in shells that aren't named, such as most elements' outer s, or in no orbital, as between the atoms. Most metals' empty p shells aren't projected on, so their neighbours' counts and shares take in part of that weight.", "The empty d shell of Ca is projected on for the shares, and not for the counts.", "The d shell of Ca is wide enough to take in part of the neighbours' states, so its weight in the filled states can be too high.", "These states are calculated without spin–orbit coupling, which would split I 5p and Tl 6p.", "The remaining notes are on the crystal's structure and ground state.", "Without spin–orbit coupling, the gap in r²SCAN+rVV10 of a halide of Tl or Pb is typically about 10% too narrow.", "With spin–orbit coupling a gap in r²SCAN+rVV10 is usually too narrow, so it needn't be nearer the real one than the gap without."], "values": {"filled_shells": {"Tl 6s": {"electrons_per_atom": 2.0, "centre_eV": -4.03, "lower_mark_eV": -5.1, "upper_mark_eV": -0.4}, "Tl 6p": {"electrons_per_atom": 1.0, "centre_eV": null, "lower_mark_eV": null, "upper_mark_eV": -1.2}, "As 4s": {"electrons_per_atom": 2.0, "centre_eV": -10.23, "lower_mark_eV": -13.2, "upper_mark_eV": -2.8}, "As 4p": {"electrons_per_atom": 2.7, "centre_eV": null, "lower_mark_eV": null, "upper_mark_eV": -2.7}, "I 5p": {"electrons_per_atom": 5.3, "centre_eV": -1.56, "lower_mark_eV": -3.5, "upper_mark_eV": -0.6}}, "shares_within_0.3_eV_of_the_valence_band_top_percent": {"I 5p": 74, "Tl 6s": 16, "As 4s": 4, "Ca 3d": 2, "As 4p": 2, "the rest": 2}, "shares_within_0.3_eV_of_the_conduction_band_bottom_percent": {"As 4p": 46, "I 5p": 29, "Tl 6p": 13, "Ca 3d": 2, "the rest": 9}, "shares_of_the_highest_filled_state_percent": {"I 5p": 70, "Tl 6s": 18, "As 4s": 8, "Ca 3d": 2, "the rest": 2}, "shares_of_the_lowest_empty_state_percent": {"As 4p": 45, "I 5p": 28, "Tl 6p": 17, "Ca 3d": 1, "the rest": 9}}, "structure": {"cell": {"a": 7.688, "c": 7.302}, "sites": [["Tl", "1a", 0, 0, 0], ["Ca", "1d", "1/3", "2/3", 0.5], ["As", "1f", "2/3", "1/3", 0.5], ["I", "6l", 0.3746, 0.0227, 0.7336]], "relaxed_in": "r²SCAN+rVV10", "starting_structure": "a calculated one from the Alexandria database"}, "ground_state": {"method": "r²SCAN+rVV10", "program": "our DFT code", "energy_above_hull_meV_per_atom": 53, "magnetic_order": "none"}, "notes_on_the_results": {"notes": ["Part of Tl 6p lies far down, among the s bands, which pull its lower mark down to −12.0 eV, and can pull its centre too, which comes out at −3.92 eV, so neither is given as a value.", "Part of As 4p lies far down, among the s bands, which pull its lower mark down to −9.7 eV, and can pull its centre too, which comes out at −4.04 eV, so neither is given as a value."]}, "run_times": {"this_property": ["Our DFT code, r²SCAN+rVV10 single point with density of states, 2 runs (9 atoms, 4×4×4 k-mesh, 648-point k-mesh for the density of states): 38 to 47 s each on 16 vCPUs (Intel Xeon).", "Of these, the runs added for the analysis of the shells (methods run: r²SCAN+rVV10) used 13 vCPU-minutes.", "Of these, the runs added for the analysis of the band edges (methods run: r²SCAN+rVV10) used 10 vCPU-minutes.", "A calculation may also rest on runs that weren't added for it."]}}